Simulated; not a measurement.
{"material": "Ti₂Ga₃ on CdSe(0001)", "family": "metallic compounds on III–V and II–VI semiconductors", "design": {"semiconductor": "CdSe", "face": "(0001)", "contact": "Ti2Ga3"}, "name": "Ti₂Ga₃ on CdSe(0001)", "semiconductor": "CdSe", "semiconductor_face": "(0001)", "contact": "Ti2Ga3", "contact_structure": "relaxed from COD 1522704", "contact_space_group": "P4/m", "spin": "none, so any magnetic order is left out", "terminating_element": null, "segregated_element": null, "method": "Periodic cells of alternating semiconductor and contact, each with two interfaces and its own orientation of the contact, which takes the strain. The learned potential PET-MAD chose each cell's endings and arrangement. Our DFT code then relaxed all but the semiconductor's middle in r²SCAN (PAW, 480 eV). A barrier joins r²SCAN's Fermi level to the bulk's HSE06 band edges through the electrostatic potential in that middle, with spin–orbit coupling in the valence edge. It is the named face's, and the interface energy is the mean of that face's and the opposite one's. The interface energy is against the bulk semiconductor and the strained contact, whose strain energy is the learned potential's, at the chemical potentials given, which are in the middle of any range that is left free, and against the pure element for any added atoms. That with no reservoir has each cell at the potentials that favour it least, of those that the two crystals allow. A relaxation has settled once its forces are under 0.12 eV/Å and the next step promises under 0.03 eV, or once they are under 0.35 eV/Å and two steps have gained under 0.03 eV.", "check_against_measurements": {"summary": "This method failed its comparison with measurements on such contacts. Against 47 published barriers of cleanly laid contacts on III–V crystals, nearly all pure metals and two on an antimony-covered face, it was 0.30 eV off (root mean square), and 0.19 eV too low on average. The difference between two contacts on one crystal was 0.22 eV off, which is worse than the 0.17 eV of predicting none, though the difference between two semiconductors under one metal did beat that. These compounds, the ordered alloys and interface energies are unchecked. So these values are this method's, and aren't known to be a real contact's.", "properties": {}}, "notes": ["on this polar face the barrier is rough, as the potential's slope in the semiconductor's middle is followed in a straight line to the face", "every interface is clean and at 0 K; the search lets the outer 3 to 4 Å of each crystal mix, which for a reactive metal can take up most or all of the contact, as that may be only 11 Å thick", "the search is short and can miss the lowest arrangement, and the barriers have no image lowering or band bending", "the k-mesh is shifted to leave out the zone's centre, so states at a band's very edge aren't sampled; a negative barrier means that the Fermi level lies in the band, and its size is rough", "VASP supplied the band edges' small steps from the k-mesh to the true extrema, and the spin–orbit shift", "the search could add or remove outer atoms, so the element that meets the contact needn't be the one that usually ends this face", "the comparison with measurements above has no II–VI crystal; in a separate one, electron barriers on ZnS, ZnTe and CdTe were nearly 0.4 eV too low"], "caution": "Some of these results are doubtful; see the notes after them.", "electron_barrier_eV": -0.55, "hole_barrier_eV": 1.96, "hse06_band_gap_eV": 1.41, "interface_energy_J_per_m2": 0.21, "interface_energy_with_no_reservoir_J_per_m2": 1.36, "values_are": "means over the cells", "cells_without_a_result": 0, "barrier_standard_error_eV": 0.12, "barrier_standard_error_is": "from these cells' scatter", "chemical_potentials_against_the_elements_eV": {"Cd": -0.76, "Se": -0.76, "Ti": -0.64, "Ga": -0.43}, "cells": [{"contact_face": "(100)", "contact_strains_percent": [4.5, -5.3], "area_angstrom2": 49.1, "formula": "Cd21Ga30Se27Ti25", "electron_barrier_eV": -0.67, "hole_barrier_eV": 2.09, "interface_energy_J_per_m2": 0.12, "rough_electron_barrier_at_the_opposite_face_eV": 0.39, "depth_of_the_deepest_atom_whose_bonding_differs_from_the_bulks_angstrom": 3.8, "k_mesh": [4, 4, 1], "largest_force_eV_per_angstrom": 0.095, "relaxation_settled": true, "thickest_mixed_layer_angstrom": 0.8, "contact_atoms": 55, "contact_atoms_over_3.6_angstrom_from_the_semiconductors": 38, "structure_from_the_learned_potential": {"lattice_angstrom": [[0.0, 7.528, 0.0], [-6.519, -3.764, 0.0], [-0.229, -3.486, 45.983]], "species": ["Ga", "Ga", "Ti", "Ti", "Ga", "Ga", "Ti", "Ti", "Ga", "Ga", "Ti", "Ti", "Se", "Se", "Se", "Se", "Se", "Cd", "Cd", "Cd", "Se", "Se", "Se", "Cd", "Cd", "Cd", "Se", "Se", "Se", "Cd", "Cd", "Cd", "Se", "Se", "Se", "Cd", "Cd", "Cd", "Se", "Se", "Se", "Cd", "Cd", "Cd", "Se", "Se", "Se", "Cd", "Cd", "Cd", "Se", "Se", "Se", "Cd", "Cd", "Cd", "Se", "Se", "Ti", "Se", "Se", "Ti", "Ti", "Ti", "Ti", "Ga", "Ga", "Ga", "Ga", "Ti", "Ti", "Ga", "Ga", "Ti", "Ti", "Ga", "Ga", "Ga", "Ga", "Ga", "Ga", "Ti", "Ti", "Ga", "Ga", "Ti", "Ti", "Ga", "Ga", "Ti", "Ti", "Ga", "Ga", "Ti", "Ti", "Ga", "Ga", "Ga", "Ga", "Ga", "Ga", "Ti", "Ti"], "cartesian_positions_angstrom": [[-0.746, 0.058, -18.714], [-4.006, -1.828, -18.709], [-3.34, 0.781, -18.389], [-0.067, 2.646, -18.382], [-2.636, 3.345, -17.718], [-5.912, 1.456, -17.717], [-2.04, 6.073, -16.777], [-5.287, 4.146, -16.736], [-1.45, 1.218, -16.406], [-4.662, -0.629, -16.408], [-0.535, 3.453, -15.404], [-3.925, 1.809, -15.42], [-3.075, 4.236, -15.3], [-6.459, 2.269, -15.269], [-0.051, 2.576, -13.054], [-2.255, -1.205, -12.827], [-4.233, 2.374, -12.796], [-0.015, 7.465, -12.082], [-2.162, 3.857, -11.885], [-4.388, -0.095, -11.837], [-6.498, -3.741, -9.396], [-2.164, 3.768, -9.254], [-4.368, -0.002, -9.215], [-6.532, -1.286, -8.393], [-2.133, 6.301, -8.426], [-4.368, 2.537, -8.414], [-6.519, -1.255, -5.757], [-2.173, 6.273, -5.757], [-4.346, 2.509, -5.757], [-4.346, 0.0, -4.877], [0.0, 0.0, -4.877], [-2.173, 3.764, -4.877], [-4.346, 0.0, -2.212], [0.0, 0.0, -2.212], [-2.173, 3.764, -2.212], [-6.519, -1.255, -1.332], [-2.173, 6.273, -1.332], [-4.346, 2.509, -1.332], [-6.519, -1.255, 1.332], [-2.173, 6.273, 1.332], [-4.346, 2.509, 1.332], [-4.346, 0.0, 2.212], [0.0, 0.0, 2.212], [-2.173, 3.764, 2.212], [-4.346, 0.0, 4.877], [0.0, 0.0, 4.877], [-2.173, 3.764, 4.877], [-6.519, -1.255, 5.757], [-2.173, 6.273, 5.757], [-4.346, 2.509, 5.757], [-6.456, -1.251, 8.416], [-2.158, 6.25, 8.54], [-4.176, 2.552, 8.417], [-6.425, -3.798, 8.91], [-4.288, 0.053, 9.345], [-1.999, 3.776, 9.468], [-5.681, 0.578, 11.531], [-2.5, 3.322, 12.071], [-4.782, 2.618, 12.479], [-5.876, -2.737, 12.862], [-2.458, -0.793, 13.288], [-4.988, -0.319, 13.835], [-1.73, 1.672, 13.883], [-3.512, 4.596, 14.396], [-0.231, 6.723, 14.748], [-0.858, 3.998, 14.757], [-4.209, 2.029, 14.816], [-6.186, -1.934, 15.843], [-2.964, -0.024, 15.896], [-2.296, 2.603, 16.628], [-5.558, 0.712, 16.682], [-1.671, 5.248, 16.807], [-4.9, 3.396, 16.824], [-0.882, 0.127, 17.652], [-4.129, -1.715, 17.683], [-0.248, 2.799, 18.298], [-3.519, 0.976, 18.338], [-2.924, 3.738, 18.923], [-6.21, 1.847, 18.952], [-5.611, -2.95, 19.58], [-2.355, -1.046, 19.585], [-1.719, 1.631, 20.19], [-4.995, -0.267, 20.185], [-0.977, 4.093, 20.948], [-4.236, 2.205, 20.938], [-0.323, 6.72, 21.281], [-3.578, 4.835, 21.269], [-6.196, -1.921, 22.079], [-2.939, -0.038, 22.076], [-2.298, 2.612, 22.896], [-5.552, 0.732, 22.897], [-4.899, 3.362, 23.224], [-1.64, 5.242, 23.225], [-0.892, 0.186, 23.967], [-4.152, -1.695, 23.963], [-0.261, 2.858, 24.59], [-3.521, 0.973, 24.592], [-2.935, 3.736, 25.228], [-6.19, 1.854, 25.232], [-5.597, -2.957, 25.842], [-2.334, -1.078, 25.842], [-1.739, 1.656, 26.474], [-4.999, -0.226, 26.484]]}, "structure_relaxed_in_r2scan": {"lattice_angstrom": [[0.0, 7.528, 0.0], [-6.519, -3.764, 0.0], [-0.195, -3.516, 45.978]], "species": ["Ga", "Ga", "Ti", "Ti", "Ga", "Ga", "Ti", "Ti", "Ga", "Ga", "Ti", "Ti", "Se", "Se", "Se", "Se", "Se", "Cd", "Cd", "Cd", "Se", "Se", "Se", "Cd", "Cd", "Cd", "Se", "Se", "Se", "Cd", "Cd", "Cd", "Se", "Se", "Se", "Cd", "Cd", "Cd", "Se", "Se", "Se", "Cd", "Cd", "Cd", "Se", "Se", "Se", "Cd", "Cd", "Cd", "Se", "Se", "Se", "Cd", "Cd", "Cd", "Se", "Se", "Ti", "Se", "Se", "Ti", "Ti", "Ti", "Ti", "Ga", "Ga", "Ga", "Ga", "Ti", "Ti", "Ga", "Ga", "Ti", "Ti", "Ga", "Ga", "Ga", "Ga", "Ga", "Ga", "Ti", "Ti", "Ga", "Ga", "Ti", "Ti", "Ga", "Ga", "Ti", "Ti", "Ga", "Ga", "Ti", "Ti", "Ga", "Ga", "Ga", "Ga", "Ga", "Ga", "Ti", "Ti"], "cartesian_positions_angstrom": [[-0.765, 0.06, -18.701], [-4.012, -1.827, -18.7], [-3.36, 0.817, -18.382], [-0.088, 2.672, -18.368], [-2.654, 3.373, -17.686], [-5.932, 1.469, -17.679], [-2.049, 6.077, -16.775], [-5.308, 4.162, -16.763], [-1.456, 1.236, -16.421], [-4.661, -0.616, -16.415], [-0.549, 3.5, -15.485], [-3.917, 1.805, -15.495], [-3.096, 4.239, -15.29], [-6.442, 2.298, -15.264], [-0.035, 2.558, -13.074], [-2.22, -1.255, -12.736], [-4.218, 2.346, -12.802], [0.017, 7.481, -12.122], [-2.126, 3.786, -11.889], [-4.396, -0.117, -11.868], [-6.491, -3.75, -9.394], [-2.16, 3.749, -9.232], [-4.366, -0.012, -9.212], [-6.524, -1.298, -8.411], [-2.131, 6.293, -8.462], [-4.371, 2.524, -8.434], [-6.519, -1.255, -5.757], [-2.173, 6.273, -5.757], [-4.346, 2.509, -5.757], [-4.346, 0.0, -4.877], [0.0, 0.0, -4.877], [-2.173, 3.764, -4.877], [-4.346, 0.0, -2.212], [0.0, 0.0, -2.212], [-2.173, 3.764, -2.212], [-6.519, -1.255, -1.332], [-2.173, 6.273, -1.332], [-4.346, 2.509, -1.332], [-6.519, -1.255, 1.332], [-2.173, 6.273, 1.332], [-4.346, 2.509, 1.332], [-4.346, 0.0, 2.212], [0.0, 0.0, 2.212], [-2.173, 3.764, 2.212], [-4.346, 0.0, 4.877], [0.0, 0.0, 4.877], [-2.173, 3.764, 4.877], [-6.519, -1.255, 5.757], [-2.173, 6.273, 5.757], [-4.346, 2.509, 5.757], [-6.452, -1.257, 8.402], [-2.146, 6.273, 8.515], [-4.167, 2.568, 8.391], [-6.406, -3.794, 9.0], [-4.276, 0.067, 9.348], [-1.985, 3.791, 9.487], [-5.697, 0.599, 11.482], [-2.589, 3.373, 12.054], [-4.862, 2.65, 12.48], [-5.938, -2.7, 12.86], [-2.46, -0.811, 13.304], [-5.004, -0.228, 13.817], [-1.8, 1.712, 13.862], [-3.626, 4.643, 14.527], [-0.236, 6.778, 14.798], [-0.879, 4.023, 14.714], [-4.226, 2.06, 14.816], [-6.154, -1.934, 15.79], [-2.97, -0.045, 15.874], [-2.269, 2.594, 16.581], [-5.568, 0.703, 16.64], [-1.68, 5.251, 16.796], [-4.898, 3.399, 16.843], [-0.873, 0.126, 17.657], [-4.126, -1.73, 17.694], [-0.242, 2.815, 18.293], [-3.52, 0.988, 18.319], [-2.914, 3.724, 18.907], [-6.207, 1.834, 18.939], [-5.613, -2.941, 19.593], [-2.357, -1.039, 19.593], [-1.708, 1.623, 20.192], [-4.984, -0.269, 20.194], [-0.962, 4.068, 20.944], [-4.22, 2.188, 20.934], [-0.3, 6.698, 21.279], [-3.554, 4.81, 21.267], [-6.192, -1.932, 22.083], [-2.926, -0.051, 22.083], [-2.308, 2.612, 22.894], [-5.554, 0.723, 22.894], [-4.897, 3.354, 23.225], [-1.636, 5.236, 23.225], [-0.879, 0.163, 23.977], [-4.14, -1.717, 23.975], [-0.247, 2.838, 24.586], [-3.511, 0.953, 24.594], [-2.929, 3.705, 25.241], [-6.179, 1.824, 25.242], [-5.588, -2.983, 25.851], [-2.321, -1.097, 25.847], [-1.701, 1.622, 26.488], [-4.978, -0.27, 26.498]]}}, {"contact_face": "(110)", "contact_strains_percent": [-1.5, -5.3], "area_angstrom2": 65.4, "formula": "Cd27Ga29Se34Ti24", "electron_barrier_eV": -0.42, "hole_barrier_eV": 1.84, "interface_energy_J_per_m2": 0.31, "rough_electron_barrier_at_the_opposite_face_eV": 0.19, "k_mesh": [4, 4, 1], "largest_force_eV_per_angstrom": 0.074, "relaxation_settled": true, "thickest_mixed_layer_angstrom": 0.0, "contact_atoms": 53, "contact_atoms_over_3.6_angstrom_from_the_semiconductors": 33, "structure_from_the_learned_potential": {"lattice_angstrom": [[0.0, 7.528, 0.0], [-8.692, 0.0, 0.0], [-1.573, 0.519, 38.85]], "species": ["Ti", "Ti", "Ga", "Ga", "Ga", "Ga", "Ti", "Ti", "Ga", "Ga", "Ti", "Ti", "Ti", "Ti", "Se", "Se", "Se", "Se", "Se", "Cd", "Cd", "Cd", "Se", "Se", "Se", "Se", "Cd", "Cd", "Cd", "Cd", "Se", "Se", "Se", "Se", "Cd", "Cd", "Cd", "Cd", "Se", "Se", "Se", "Se", "Cd", "Cd", "Cd", "Cd", "Se", "Se", "Se", "Se", "Cd", "Cd", "Cd", "Cd", "Se", "Se", "Se", "Se", "Cd", "Cd", "Cd", "Cd", "Se", "Se", "Se", "Se", "Cd", "Cd", "Cd", "Cd", "Se", "Se", "Se", "Se", "Se", "Ti", "Ti", "Ga", "Ti", "Ti", "Ga", "Ga", "Ti", "Ti", "Ga", "Ga", "Ga", "Ga", "Ti", "Ti", "Ga", "Ga", "Ga", "Ga", "Ti", "Ti", "Ga", "Ga", "Ga", "Ga", "Ti", "Ti", "Ti", "Ti", "Ga", "Ga", "Ga", "Ga", "Ti", "Ti", "Ga", "Ga", "Ga", "Ga"], "cartesian_positions_angstrom": [[-7.013, 5.739, -16.861], [-7.014, 2.008, -16.843], [-2.674, 0.113, -16.671], [-2.661, 3.869, -16.633], [-5.454, 0.106, -15.913], [-5.448, 3.874, -15.889], [-0.981, 5.777, -15.729], [-0.97, 1.981, -15.723], [-8.009, 3.882, -15.091], [-7.906, 0.098, -15.045], [-3.713, 5.765, -15.029], [-3.729, 1.969, -15.007], [-6.324, 5.713, -13.886], [-6.398, 2.012, -13.84], [-1.765, 5.96, -13.388], [-1.748, 1.862, -13.372], [-4.692, 0.106, -13.324], [-4.502, 3.845, -13.305], [-7.63, 4.025, -12.55], [-8.426, 0.227, -12.275], [-1.655, 3.924, -11.758], [-6.11, 1.828, -11.018], [-0.022, 7.533, -9.52], [-4.417, 0.058, -9.499], [-2.109, 3.825, -9.235], [-6.444, 3.729, -9.149], [-6.511, 6.357, -8.435], [-8.641, 2.467, -8.395], [-2.224, 6.404, -8.439], [-4.239, 2.444, -8.352], [-6.519, 6.273, -5.757], [-8.692, 2.509, -5.757], [-2.173, 6.273, -5.757], [-4.346, 2.509, -5.757], [-4.346, 0.0, -4.877], [-6.519, 3.764, -4.877], [0.0, 0.0, -4.877], [-2.173, 3.764, -4.877], [-4.346, 0.0, -2.212], [-6.519, 3.764, -2.212], [0.0, 0.0, -2.212], [-2.173, 3.764, -2.212], [-6.519, 6.273, -1.332], [-8.692, 2.509, -1.332], [-2.173, 6.273, -1.332], [-4.346, 2.509, -1.332], [-6.519, 6.273, 1.332], [-8.692, 2.509, 1.332], [-2.173, 6.273, 1.332], [-4.346, 2.509, 1.332], [-4.346, 0.0, 2.212], [-6.519, 3.764, 2.212], [0.0, 0.0, 2.212], [-2.173, 3.764, 2.212], [-4.346, 0.0, 4.877], [-6.519, 3.764, 4.877], [0.0, 0.0, 4.877], [-2.173, 3.764, 4.877], [-6.519, 6.273, 5.757], [-8.692, 2.509, 5.757], [-2.173, 6.273, 5.757], [-4.346, 2.509, 5.757], [-6.43, 6.283, 8.377], [-8.792, 2.527, 8.392], [-2.192, 6.292, 8.482], [-4.318, 2.439, 8.549], [-6.534, 3.729, 9.011], [0.032, 7.505, 9.141], [-4.343, 7.478, 9.55], [-2.21, 3.815, 9.412], [-7.37, 0.672, 11.447], [-7.41, 4.359, 11.53], [-1.95, 4.223, 12.116], [-1.832, 0.702, 12.109], [-4.527, 6.248, 12.19], [0.012, 6.281, 12.707], [-0.009, 2.504, 12.72], [-4.614, 1.051, 12.833], [-2.546, 6.253, 13.89], [-2.563, 2.509, 14.0], [-6.978, 4.376, 14.002], [-7.002, 0.644, 14.051], [-5.282, 6.268, 14.659], [-5.325, 2.515, 14.82], [-0.815, 4.399, 14.792], [-0.836, 0.618, 14.804], [-3.586, 4.409, 15.578], [-3.575, 0.601, 15.597], [-7.928, 6.276, 15.737], [-7.964, 2.509, 15.774], [-6.094, 4.41, 16.691], [-6.105, 0.612, 16.677], [-1.763, 2.521, 16.61], [-1.752, 6.264, 16.594], [-4.229, 2.502, 17.434], [-4.23, 6.277, 17.431], [0.082, 4.399, 17.568], [0.078, 0.62, 17.572], [-2.674, 4.392, 18.498], [-2.669, 0.624, 18.506], [-6.862, 2.509, 18.592], [-6.868, 6.276, 18.606], [-0.977, 2.509, 19.18], [-0.979, 6.274, 19.188], [-5.161, 4.393, 19.281], [-5.16, 0.626, 19.286], [-7.919, 4.389, 20.199], [-7.925, 0.631, 20.193], [-3.596, 2.512, 20.353], [-3.595, 6.27, 20.352], [-1.751, 4.39, 21.124], [-1.73, 0.631, 21.158], [-6.068, 2.52, 21.18], [-6.066, 6.271, 21.175]]}, "structure_relaxed_in_r2scan": {"lattice_angstrom": [[0.0, 7.528, 0.0], [-8.692, 0.0, 0.0], [-1.54, 0.506, 38.859]], "species": ["Ti", "Ti", "Ga", "Ga", "Ga", "Ga", "Ti", "Ti", "Ga", "Ga", "Ti", "Ti", "Ti", "Ti", "Se", "Se", "Se", "Se", "Se", "Cd", "Cd", "Cd", "Se", "Se", "Se", "Se", "Cd", "Cd", "Cd", "Cd", "Se", "Se", "Se", "Se", "Cd", "Cd", "Cd", "Cd", "Se", "Se", "Se", "Se", "Cd", "Cd", "Cd", "Cd", "Se", "Se", "Se", "Se", "Cd", "Cd", "Cd", "Cd", "Se", "Se", "Se", "Se", "Cd", "Cd", "Cd", "Cd", "Se", "Se", "Se", "Se", "Cd", "Cd", "Cd", "Cd", "Se", "Se", "Se", "Se", "Se", "Ti", "Ti", "Ga", "Ti", "Ti", "Ga", "Ga", "Ti", "Ti", "Ga", "Ga", "Ga", "Ga", "Ti", "Ti", "Ga", "Ga", "Ga", "Ga", "Ti", "Ti", "Ga", "Ga", "Ga", "Ga", "Ti", "Ti", "Ti", "Ti", "Ga", "Ga", "Ga", "Ga", "Ti", "Ti", "Ga", "Ga", "Ga", "Ga"], "cartesian_positions_angstrom": [[-7.001, 5.754, -16.86], [-7.007, 2.007, -16.854], [-2.657, 0.121, -16.669], [-2.645, 3.873, -16.64], [-5.447, 0.117, -15.904], [-5.456, 3.874, -15.889], [-0.965, 5.778, -15.772], [-0.967, 1.995, -15.751], [-8.032, 3.887, -15.067], [-7.924, 0.107, -15.076], [-3.7, 5.756, -15.056], [-3.724, 1.978, -15.038], [-6.318, 5.698, -13.925], [-6.404, 2.038, -13.853], [-1.774, 5.963, -13.404], [-1.76, 1.847, -13.384], [-4.718, 0.097, -13.338], [-4.494, 3.846, -13.315], [-7.633, 4.048, -12.547], [-8.436, 0.204, -12.307], [-1.684, 3.915, -11.799], [-6.145, 1.713, -11.042], [-0.015, 7.526, -9.483], [-4.407, 0.05, -9.454], [-2.103, 3.815, -9.238], [-6.439, 3.727, -9.18], [-6.516, 6.328, -8.448], [-8.628, 2.474, -8.412], [-2.212, 6.389, -8.455], [-4.247, 2.464, -8.372], [-6.519, 6.273, -5.757], [-8.692, 2.509, -5.757], [-2.173, 6.273, -5.757], [-4.346, 2.509, -5.757], [-4.346, 0.0, -4.877], [-6.519, 3.764, -4.877], [0.0, 0.0, -4.877], [-2.173, 3.764, -4.877], [-4.346, 0.0, -2.212], [-6.519, 3.764, -2.212], [0.0, 0.0, -2.212], [-2.173, 3.764, -2.212], [-6.519, 6.273, -1.332], [-8.692, 2.509, -1.332], [-2.173, 6.273, -1.332], [-4.346, 2.509, -1.332], [-6.519, 6.273, 1.332], [-8.692, 2.509, 1.332], [-2.173, 6.273, 1.332], [-4.346, 2.509, 1.332], [-4.346, 0.0, 2.212], [-6.519, 3.764, 2.212], [0.0, 0.0, 2.212], [-2.173, 3.764, 2.212], [-4.346, 0.0, 4.877], [-6.519, 3.764, 4.877], [0.0, 0.0, 4.877], [-2.173, 3.764, 4.877], [-6.519, 6.273, 5.757], [-8.692, 2.509, 5.757], [-2.173, 6.273, 5.757], [-4.346, 2.509, 5.757], [-6.43, 6.27, 8.364], [-8.785, 2.531, 8.373], [-2.215, 6.308, 8.469], [-4.29, 2.422, 8.531], [-6.506, 3.706, 9.036], [0.023, 7.498, 9.144], [-4.379, 7.47, 9.615], [-2.197, 3.827, 9.42], [-7.35, 0.663, 11.405], [-7.369, 4.327, 11.522], [-1.898, 4.236, 12.124], [-1.792, 0.649, 12.183], [-4.515, 6.222, 12.189], [0.026, 6.263, 12.689], [0.013, 2.487, 12.705], [-4.623, 1.057, 12.792], [-2.564, 6.228, 13.9], [-2.578, 2.504, 14.019], [-6.996, 4.376, 13.998], [-7.035, 0.644, 14.037], [-5.304, 6.265, 14.628], [-5.362, 2.513, 14.788], [-0.834, 4.384, 14.798], [-0.874, 0.619, 14.814], [-3.631, 4.398, 15.588], [-3.622, 0.601, 15.609], [-7.969, 6.282, 15.734], [-7.985, 2.498, 15.779], [-6.12, 4.406, 16.683], [-6.114, 0.616, 16.655], [-1.778, 2.517, 16.61], [-1.77, 6.247, 16.59], [-4.239, 2.515, 17.458], [-4.24, 6.261, 17.442], [0.076, 4.397, 17.573], [0.069, 0.619, 17.582], [-2.662, 4.392, 18.493], [-2.662, 0.622, 18.481], [-6.876, 2.504, 18.581], [-6.881, 6.282, 18.574], [-0.966, 2.505, 19.186], [-0.97, 6.272, 19.204], [-5.173, 4.393, 19.281], [-5.163, 0.627, 19.289], [-7.913, 4.39, 20.203], [-7.912, 0.627, 20.198], [-3.58, 2.509, 20.309], [-3.581, 6.268, 20.313], [-1.729, 4.387, 21.111], [-1.708, 0.629, 21.145], [-6.047, 2.512, 21.178], [-6.045, 6.27, 21.166]]}}], "notes_on_the_results": {"notes": ["in cells 1 and 2 the two interfaces together are rich in the semiconductor's anions, as the search could choose among a face's endings and add atoms; a real contact with fewer to draw on could have another barrier", "at electron barriers under 0.16 eV the Fermi level is inside r²SCAN's own conduction band, whose electrons may hold the barrier up", "the search could add or remove atoms at the chemical potentials given, as if from a reservoir, and the interface energy includes what that gained; had the two crystals been their only source, with pure elements left over, the same cells would give 1.36 J/m², or less if those elements reacted in turn", "the calculated gap is 0.2 to 0.4 eV narrower than the measured one"]}, "run_times": ["structure search with the learned potential PET-MAD, 2 runs (103 to 114 atoms): 697 to 1,049 s each on 16 vCPUs (AMD EPYC).", "r²SCAN relaxation in our DFT code, 2 runs (103 to 114 atoms): 346 to 381 s each on 16 vCPUs (Intel Xeon).", "r²SCAN single point in our DFT code (103 atoms): 528 s on 16 vCPUs (AMD EPYC).", "r²SCAN single point in our DFT code (114 atoms): 599 s on 16 vCPUs (Intel Xeon)."]}